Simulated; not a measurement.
{"material": "amorphous Ge₁₀Te₆₀Se₃₀", "nominal_atomic_percent": {"Ge": 10.0, "Se": 30.0, "Te": 60.0}, "how_its_cells_were_made": "A learned potential (a NEP) cooled 6 melts of about 100 atoms (starting temperature 1200 K) at 0.7 K/ps, under 0.3 GPa, and another, PET-MAD, annealed them. VASP, in r²SCAN+rVV10 without spin, then relaxed each glass's atoms and volume at 0 K. The melts were cooled under a load, which was chosen to bring six trial glasses near their measured densities. So fast a quench leaves more disorder than a real glass has, and the composition may really crystallise or unmix.", "cell": "Number 4 of 6. One cell's values scatter about the glass's.", "atoms_in_the_cell": {"Ge": 10, "Se": 30, "Te": 60}, "structure": {"method": "A learned potential's quench, last relaxed in r²SCAN+rVV10 by our DFT code.", "cubic_cell_side_angstrom": 15.151, "positions_angstrom": {"Ge": [[6.2, 7.95, 12.16], [8.19, 1.54, 10.57], [2.97, 13.97, 12.37], [0.17, 9.56, 10.18], [12.6, 11.11, 10.29], [11.14, 2.46, 8.69], [2.36, 12.29, 9.15], [5.87, 8.36, 0.69], [9.05, 9.68, 10.83], [4.53, 1.47, 12.07]], "Se": [[11.52, 7.75, 5.84], [8.79, 2.22, 8.37], [10.81, 10.88, 11.89], [11.82, 2.01, 10.87], [4.85, 8.97, 13.78], [7.21, 3.2, 13.68], [9.82, 8.1, 9.25], [11.92, 2.6, 4.1], [5.89, 2.2, 10.27], [1.16, 7.8, 11.37], [8.23, 8.18, 0.54], [12.06, 0.95, 7.04], [8.55, 8.04, 12.49], [5.61, 9.05, 10.15], [3.17, 11.84, 11.34], [10.18, 11.74, 0.19], [0.57, 13.81, 9.2], [10.57, 0.18, 13.79], [14.57, 11.31, 11.64], [1.74, 1.16, 2.96], [0.84, 7.62, 5.54], [4.99, 6.21, 1.37], [6.46, 2.45, 5.62], [9.13, 2.86, 12.35], [5.92, 5.64, 11.66], [1.08, 5.73, 0.11], [2.62, 0.64, 10.86], [1.64, 10.15, 8.41], [13.23, 9.09, 9.16], [5.15, 14.6, 13.19]], "Te": [[14.58, 1.71, 7.01], [12.67, 0.6, 2.6], [4.76, 7.79, 4.22], [2.54, 6.8, 1.9], [3.36, 12.96, 4.0], [13.23, 8.84, 13.69], [7.35, 14.09, 3.16], [3.74, 14.03, 1.45], [14.52, 11.48, 1.11], [5.94, 5.09, 4.99], [7.48, 9.27, 6.87], [8.94, 2.47, 4.59], [9.89, 5.8, 5.75], [2.94, 2.5, 6.61], [2.95, 4.52, 4.77], [13.53, 3.33, 14.62], [0.36, 14.34, 6.58], [12.02, 4.53, 2.3], [12.73, 10.2, 2.87], [9.04, 14.95, 5.25], [5.46, 14.94, 7.3], [9.62, 13.16, 8.62], [10.41, 9.66, 7.23], [9.99, 12.95, 2.47], [14.35, 14.94, 12.5], [6.34, 5.78, 7.64], [11.9, 4.89, 8.09], [11.71, 4.9, 13.09], [9.91, 1.46, 0.77], [1.14, 14.01, 14.27], [8.84, 14.16, 11.06], [3.8, 6.66, 8.07], [13.88, 4.05, 10.03], [1.27, 9.88, 4.45], [4.9, 0.21, 4.57], [1.22, 3.24, 1.24], [5.88, 12.39, 0.62], [15.03, 14.62, 3.43], [11.6, 6.98, 14.97], [0.17, 3.91, 3.79], [9.6, 10.72, 4.14], [2.67, 3.99, 9.04], [7.23, 1.28, 0.31], [3.87, 3.13, 14.01], [8.73, 7.15, 2.92], [12.02, 13.37, 14.56], [7.28, 11.68, 5.47], [14.04, 11.05, 5.14], [0.35, 9.14, 0.09], [4.55, 9.12, 6.6], [0.47, 5.39, 8.2], [3.5, 5.29, 12.39], [9.36, 4.81, 1.6], [5.42, 10.25, 2.44], [14.24, 6.48, 4.03], [4.29, 12.44, 7.37], [12.35, 13.27, 8.82], [6.94, 11.19, 10.59], [14.08, 6.46, 11.87], [0.11, 2.38, 12.72]]}}, "density": {"method": "The volume that VASP's r²SCAN+rVV10 gave after the learned potential's quench.", "known_error": "It was about 4% under the measured density in 32 chalcogenide glasses and films.", "g_per_cm3": 5.13}, "thermal_conductivity": {"method": "Calculated by the harmonic theory of Allen and Feldman, in r²SCAN+rVV10 without spin, by our plane-wave PAW DFT code. That relaxed the cell's atoms again at its volume, to 0.003 eV/Å, and found its force constants by perturbation theory, at 300 eV and Γ. They were interpolated to 4×4×4 wavevectors, with the long-ranged forces of the Born charges. A mode's diffusivity sums its couplings to the others by the heat flux, and we gave that sum's delta function a Gaussian's standard deviation of 0.29 meV, which is four spacings of the lower half of the modes. The modes have Bose–Einstein statistics, and the structure is frozen at every temperature. Anharmonicity, the long free paths of sound waves, any electrons' heat and a film's interfaces are left out.", "known_error": "It usually reads low, and it failed its check on changes. For about 35 chalcogenide glasses and films at room temperature, it gave a median of about 0.75 of the measured value, and 0.6 to 1.15 for eight in ten. Most bulk selenides read about 0.7, as did Ge₂Sb₂Te₅, the best-measured film, while one laboratory's films and two Te-rich glasses mostly read high. It followed the changes among bulk Ge–Ga–Se glasses, but among like tellurides it did worse than assuming none. Other temperatures are unchecked, and many such glasses soften or crystallise below 600 K.", "at_300_k_w_per_m_k": 0.132, "along_x_y_and_z_at_300_k_w_per_m_k": [0.135, 0.139, 0.122], "by_temperature_w_per_m_k": {"100 K": 0.124, "150 K": 0.129, "200 K": 0.131, "250 K": 0.132, "300 K": 0.132, "400 K": 0.133, "500 K": 0.133, "600 K": 0.133}}, "dielectric_response": {"method": "Perturbation theory in r²SCAN+rVV10 by our DFT code, on one shifted k-point, with the ions' part from the harmonic modes at Γ. One soft mode can dominate that part in a cell.", "known_error": "These weren't checked against measurements, and defect levels in a quenched cell's gap can inflate them. In 99 chalcogenide cells the electronic constant was a median 6% above that of a method in VASP, and the static one 9%. In this cell, the program warned that the k-points may be too few for this response.", "electronic_dielectric_constant": 13.7, "static_dielectric_constant": 30.2, "mean_born_charges_e": {"Ge": 2.77, "Se": -1.61, "Te": 0.34}}, "run_times": ["r²SCAN+rVV10 relaxation, perturbation theory with a field and Allen–Feldman sums in our DFT code (100 atoms): 3,338 s on 16 vCPUs (AMD EPYC)."]}